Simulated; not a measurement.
{"formula": "CuMg2WO6", "space_group": "P2_1/c", "property": "Bader charges", "method": {"name": "r²SCAN+U (U = 3 eV on Cu and 3 eV on W), with Bader's analysis of the density", "program": "our DFT code", "known_error": "In our tests on over 100 crystals, our DFT code's and VASP's mean charges of an element differed by 0.01 e in the median, and by about 0.3 e at most, in perchlorates, where our DFT code's match a calculation with all the electrons."}, "notes": ["Sites are numbered by element in the order of the structure's list, and are given only where an element's atoms differ by 0.05 e or more.", "A Bader charge is not an oxidation state: in a salt it's usually smaller, and in an alloy it also counts how the atoms share the space.", "Our own script averages the atoms' charges, and gives any maximum of the density on a bond between two like atoms of a non-metal or metalloid to those atoms.", "The values leave out spin–orbit coupling.", "The remaining notes are on the crystal's structure and ground state.", "In our tests on ten oxides and oxychlorides of divalent Cu, the gap in r²SCAN with a U missed measured ones by 0.4 eV on average, and was from 1.0 too narrow to 0.4 too wide.", "r²SCAN+U can choose the wrong magnetic order, or give one to a crystal that really has none."], "structure": {"cell": {"a": 4.999, "b": 5.114, "c": 9.562, "beta": 120.17}, "sites": [["Cu", "2a", 0, 0, 0], ["Mg", "4e", 0.2033, 0.0406, 0.7198], ["W", "2d", 0.5, 0, 0.5], ["O", "4e", 0.1455, 0.1908, 0.4628], ["O", "4e", 0.2068, 0.711, 0.3887], ["O", "4e", 0.4473, 0.1214, 0.3003]], "relaxed_in": "r²SCAN+U (U = 3 eV on Cu and 3 eV on W)", "starting_structure": "a calculated one from the Materials Project"}, "values": {"mean_charges_e": {"Cu": 1.24, "Mg": 1.77, "W": 3.23, "O": -1.33}, "charges_of_unlike_sites_e": {"O1": -1.3, "O2": -1.35, "O3": -1.36}, "mean_basin_volumes_Å3": {"Cu": 10.1, "Mg": 4.8, "W": 8.4, "O": 12.9}}, "ground_state": {"method": "r²SCAN+U", "program": "our DFT code", "energy_above_hull_meV_per_atom": 85, "magnetic_order": "antiferromagnetic"}, "run_times": {"this_property": ["Our DFT code, r²SCAN+U single point with Bader charges (40 atoms, 96 k-points, spin-polarised): 69 s on 16 vCPUs (AMD EPYC)."]}}